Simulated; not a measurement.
{"formula": "La4MgIn3", "space_group": "I4/mmm", "property": "orbital make-up of the electronic states", "method": {"name": "r²SCAN, with Löwdin's projections of the states", "program": "our DFT code", "known_error": "In our tests on 61 crystals, our DFT code and VASP agreed within 0.05 eV on a centre and 1 point on a share nine times in ten, but another choice of orbitals often changes a share by 10 to 60% of itself, and typically moves a centre by 0.1 eV, or by 0.3 for an early metal's d and 0.7 for a metal's p."}, "notes": ["Our DFT code projects the states on free atoms' orbitals, made orthogonal by Löwdin's method, and our own script averages over energy, so counts and shares are approximate.", "A shell's centre is the mean energy of the middle 80% of its filled states, over all its element's atoms, and its marks are the means around their 10% and 90% points. Its count includes its share of the bonds, so a formally empty shell has one too.", "Energies are from the Fermi level, and states are counted down to −12 eV, or −17 for La 5d, In 5s and In 5p. A shell may have gaps between its marks, so its centre is a mean and needn't be a level. Weight in a distant band can pull a mark far out, and the centre too.", "Densities of states are of both spins, and are converged to about 5%, except beside narrow peaks and in dips. Those at the Fermi level are averaged over about 0.1 eV, so beside a steep edge they take in its tail.", "The rest of the states lies in shells that aren't named, such as most elements' outer s, or in no orbital, as between the atoms. Most metals' empty p shells aren't projected on, so their neighbours' counts and shares take in part of that weight.", "The d shell of La is wide enough to take in part of the neighbours' states, so its weight in the filled states and at the Fermi level can be too high.", "The f shell of La is empty in the free atom, so its count is mixed in from other states, and its weight in the filled states and at the Fermi level depends much on the projection.", "These states are calculated without spin–orbit coupling, which would split In 5p."], "structure": {"cell": {"a": 5.575, "c": 16.029}, "sites": [["La", "8g", 0, 0.5, 0.1256], ["Mg", "2a", 0, 0, 0], ["In", "2b", 0, 0, 0.5], ["In", "4e", 0, 0, 0.247]], "relaxed_in": "r²SCAN", "starting_structure": "a calculated one from the Alexandria database"}, "values": {"filled_shells": {"La 5d": {"electrons_per_atom": 2.3, "centre_eV": -1.49, "lower_mark_eV": -4.7, "upper_mark_eV": -0.2}, "La 4f": {"electrons_per_atom": 0.1, "centre_eV": -0.83, "lower_mark_eV": -2.7, "upper_mark_eV": -0.1}, "In 5s": {"electrons_per_atom": 1.2, "centre_eV": -5.28, "lower_mark_eV": -6.1, "upper_mark_eV": -3.7}, "In 5p": {"electrons_per_atom": 2.1, "centre_eV": -1.36, "lower_mark_eV": -3.1, "upper_mark_eV": -0.3}}, "states_at_the_fermi_level_per_eV_per_atom": 0.86, "mean_states_per_eV_per_atom_in_ranges_from_the_fermi_level": {"−1.5 to 0 eV": 0.88, "−0.3 to 0 eV": 0.96, "0 to 0.3 eV": 0.52, "0 to 1.5 eV": 1.13}, "shares_at_the_fermi_level_percent": {"La 5d": 68, "In 5p": 16, "La 4f": 6, "In 5s": 2, "the rest": 8}, "states_at_the_fermi_level_per_eV_per_atom_of_its_element": {"La 5d": 1.18, "La 4f": 0.099, "In 5s": 0.037, "In 5p": 0.38}}, "ground_state": {"method": "r²SCAN", "program": "our DFT code", "energy_above_hull_meV_per_atom": 36, "magnetic_order": "none"}, "notes_on_the_results": {"notes": ["Within 1.5 eV of the Fermi level the density of states, per eV and atom and averaged over about 0.1 eV, is highest (2.10) at +0.90 eV. Within 1.5 eV of the Fermi level it is lowest (0.32) at +0.40 eV."]}, "run_times": {"this_property": ["Our DFT code, r²SCAN single point with density of states (8 atoms, 7×7×7 k-mesh, 13×13×13 k-mesh for the density of states): 24 s on 16 vCPUs (AMD EPYC)."]}}